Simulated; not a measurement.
{"formula": "RbLiMnI4", "space_group": "I-4", "property": "Bader charges", "method": {"name": "r²SCAN+U+rVV10 (U = 1.7 eV on Mn), with Bader's analysis of the density", "program": "our DFT code", "known_error": "In our tests on over 100 crystals, our DFT code's and VASP's mean charges of an element differed by 0.01 e in the median, and by about 0.3 e at most, in perchlorates, where our DFT code's match a calculation with all the electrons."}, "notes": ["A Bader charge is not an oxidation state: in a salt it's usually smaller, and in an alloy it also counts how the atoms share the space.", "Our own script averages the atoms' charges, and gives any maximum of the density on a bond between two like atoms of a non-metal or metalloid to those atoms.", "The values leave out spin–orbit coupling.", "The remaining notes are on the crystal's structure and ground state.", "In our tests on five chlorides and bromides, the gap in r²SCAN with a U was up to 1.5 eV too narrow.", "With spin–orbit coupling a gap in r²SCAN+U+rVV10 is usually too narrow, so it needn't be nearer the real one than the gap without.", "r²SCAN+U+rVV10 can choose the wrong magnetic order, or give one to a crystal that really has none."], "values": {"mean_charges_e": {"Rb": 0.83, "Li": 0.89, "Mn": 1.18, "I": -0.72}, "mean_basin_volumes_Å3": {"Rb": 29.5, "Li": 4.0, "Mn": 18.1, "I": 55.6}}, "structure": {"cell": {"a": 7.898, "c": 9.207}, "sites": [["Rb", "2a", 0, 0, 0], ["Li", "2b", 0, 0, 0.5], ["Mn", "2c", 0, 0.5, 0.25], ["I", "8g", 0.1873, 0.2251, 0.3428]], "relaxed_in": "r²SCAN+U+rVV10 (U = 1.7 eV on Mn)", "starting_structure": "a calculated one from the Alexandria database"}, "ground_state": {"method": "r²SCAN+U+rVV10", "program": "our DFT code", "energy_above_hull_meV_per_atom": 57, "magnetic_order": "antiferromagnetic"}, "notes_on_the_results": {"notes": ["The basins leave out 5% of the cell, where the density is under 0.001 electrons per bohr³.", "The remaining notes are on the crystal's structure and ground state.", "The spins lie 7.2 Å or more apart and hardly couple, so they would be paramagnetic at all but the lowest temperatures."]}, "run_times": {"this_property": ["Our DFT code, r²SCAN+U+rVV10 single point with Bader charges (14 atoms, 64 k-points, spin-polarised): 58 s on 16 vCPUs (Intel Xeon)."]}}